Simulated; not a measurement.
{"formula": "Li2CaPuO6", "space_group": "R-3", "property": "refractive index and optical absorption", "method": {"name": "r²SCAN by independent particles, moved to HSE06's gap, without excitons, local fields, phonons or spin–orbit coupling", "program": "dft", "known_error": "In our tests on 54 crystals with direct gaps over 1.2 eV, it missed the refractive index measured below the gap by 3% on average, while Abbe numbers were about a quarter too high, and absorption near the edge was often only half the measured."}, "notes": ["The onsets share the error of HSE06's gap. In our three tests on gaps that end in an empty f level, HSE06 without spin–orbit coupling lay 0 to 1.1 eV above the measured optical gap.", "Coordinates of k are in the reciprocal axes of the conventional cell.", "The remaining notes are on the crystal's structure and ground state.", "The ground state's two gaps alone don't show whether spin–orbit coupling has inverted the bands.", "Where empty 5f levels set the gap, that in r²SCAN can be far narrower than a hybrid functional's, and we haven't tested it against measurement.", "With spin–orbit coupling a gap in r²SCAN is usually too narrow, unless the bands are inverted, so it needn't be nearer the real one than the gap without."], "caution": "Some of these results are doubtful; see the notes after them.", "values": {"refractive_index_at_long_wavelengths": 2.14, "electronic_permittivity": 4.58, "refractive_index_at_589_nm": 2.3, "refractive_index_at_589_nm_by_polarisation": {"across c": 2.36, "along c": 2.17}, "birefringence_at_long_wavelengths": 0.125, "birefringence_at_589_nm": 0.189, "abbe_number": null, "onset_of_direct_absorption_at_1_per_μm_eV": 2.45, "onset_above_band_gap_eV": 0.02, "onset_of_direct_absorption_at_10_per_μm_eV": 2.53, "direct_absorption_at_589_nm_per_μm": 0, "efficiency_of_an_ideal_solar_cell_0.5_μm_thick_by_direct_absorption_percent": 11.7}, "structure": {"cell": {"a": 5.263, "c": 15.829}, "sites": [["Li", "6c", 0, 0, 0.1923], ["Ca", "3a", 0, 0, 0], ["Pu", "3b", 0, 0, 0.5], ["O", "18f", 0.0135, 0.3644, 0.2341]], "relaxed_in": "r²SCAN", "starting_structure": "a calculated one from the Alexandria database"}, "ground_state": {"method": "r²SCAN", "program": "dft", "energy_above_hull_meV_per_atom": 134, "magnetic_order": "none", "kind_of_order_is_decided_in_this_method": false}, "notes_on_the_results": {"notes": ["Every transition is moved up by 1.83 eV, which makes the least direct gap 2.45 eV, as in HSE06. That is also its band gap, to within 0.02 eV.", "The transition across r²SCAN's least direct gap, at the zone-boundary point k = (0, 0.5, 1), is forbidden or nearly so: its Kane energy 2|p|²/m is under 0.01 eV. No transition at that point up to 3.0 eV higher has a mean Kane energy of 1 eV. But absorption is strong just above that gap, so the transition across the least direct gap doesn't describe the edge.", "The polarisations' onsets lie close together: their spread, from where one reaches 1 per μm to where all do, is 0.02 eV.", "Up to 9 eV, the mean ε₂, smoothed by 0.1 eV, has peaks of 1.2 at 2.6 eV, 9.0 at 4.2 eV, 3.4 at 6.3 eV and 12 at 7.4 eV.", "The mean index rises by 0.1284 from 656 to 486 nm, for an Abbe number of 10.1, which doesn't count, since the crystal absorbs at or near those wavelengths.", "Sunlight (AM1.5G) offers 7.0 mA/cm² above the band gap of 2.44 eV, of which a film 500 nm thick on a mirror, with no reflection at its front, absorbs 6.0. With only the radiative loss of a perfect absorber with that gap, a film's efficiency would be 11.7%. That is as uncertain as the absorption near the edge.", "The shift exceeds the gap that it corrects, so the strength of the absorption near the edge is uncertain. If p, d or f levels of Pu form a band edge, spin–orbit coupling mixes them, which can brighten a weak or forbidden transition, though not one that parity forbids. r²SCAN misplaces the f levels of Pu, so the transitions from or to them are unreliable.", "Spin–orbit coupling, which is left out, narrows the least direct gap by 0.36 eV, and may move the onsets by as much. The absorption at 589 nm could then be much stronger. A solar cell's efficiency could be far from this one.", "The remaining notes are on the crystal's structure and ground state.", "The magnetic order is undecided, since the lowest states are too close to rank with confidence.", "In the search of magnetic orders, one start in a larger cell ended lower, in a structure of lower symmetry."]}, "run_times": {"this_property": ["HSE06 single point with band energies (10 atoms, 100 k-points, bands at 4 k-points): 55 s on 16 vCPUs (Intel Xeon).", "r²SCAN single point with independent-particle optics, 2 runs (10 atoms, 320 k-points): 41 s (1 k-point for the optics, 31 empty bands) and 8.1 min (46 empty bands, k·p interpolation between the k-points) on 4 vCPUs (Intel Xeon).", "Together these used 50 vCPU-minutes."]}}